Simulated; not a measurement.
{"formula": "YMg2Ga2", "space_group": "I4/mmm", "property": "Bader charges", "method": {"name": "r²SCAN, with Bader's analysis of the density", "program": "our DFT code", "known_error": "In our tests on over 100 crystals, our DFT code's and VASP's mean charges of an element differed by 0.01 e in the median, and by about 0.3 e at most, in perchlorates, where our DFT code's match a calculation with all the electrons."}, "notes": ["A Bader charge is not an oxidation state: in a salt it's usually smaller, and in an alloy it also counts how the atoms share the space.", "Our own script averages the atoms' charges, and gives any maximum of the density on a bond between two like atoms of a non-metal or metalloid to those atoms.", "Electrons between the atoms, as in an electride, count as an atom's unless the density has a maximum there."], "structure": {"cell": {"a": 4.25, "c": 11.709}, "sites": [["Y", "2a", 0, 0, 0], ["Mg", "4d", 0, 0.5, 0.25], ["Ga", "4e", 0, 0, 0.3973]], "relaxed_in": "r²SCAN", "starting_structure": "a calculated one from the Alexandria database"}, "values": {"mean_charges_e": {"Y": 1.63, "Mg": 1.44, "Ga": -2.26}, "mean_basin_volumes_Å3": {"Y": 18.4, "Mg": 7.3, "Ga": 36.4}}, "ground_state": {"method": "r²SCAN", "program": "our DFT code", "energy_above_hull_meV_per_atom": 15, "magnetic_order": "none"}, "run_times": {"this_property": ["Our DFT code, r²SCAN single point with Bader charges (5 atoms, 864 k-points): 12 s on 4 vCPUs (AMD EPYC)."]}}